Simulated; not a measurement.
{"formula": "Cs2NaLiTe2", "space_group": "Ibam", "property": "effective masses", "method": {"name": "r²SCAN+rVV10 without spin–orbit coupling or phonons, as the bare bands' conductivity masses, averaged over each edge's carriers at 300 K", "program": "Our DFT code and BoltzTraP2 26.3.1", "known_error": "In our tests against HSE06 with spin–orbit coupling, r²SCAN's mean masses were 8% off for the electrons of 12 semiconductors and 13% off for the holes of nine, which were mostly too light."}, "notes": ["A carrier's mass is the harmonic mean over directions.", "The distance to the next band is the least at one k-point, among the states within 0.1 eV of the edge.", "Spin–orbit coupling on its heavy atoms can change the masses markedly.", "Coordinates of k are in the reciprocal axes of the conventional cell.", "The remaining notes are on the crystal's structure and ground state.", "The gap in r²SCAN+rVV10 is typically 20 to 30% too narrow, by our tests.", "With spin–orbit coupling a gap in r²SCAN+rVV10 is usually too narrow, so it needn't be nearer the real one than the gap without."], "values": {"electron_mass_mₑ": 0.6, "electron_masses_by_direction_mₑ": {"along a": 0.45, "along c": 0.45, "along b": 1.8}, "electron_density_of_states_mass_mₑ": 0.76, "effective_density_of_conduction_states_at_300_K_per_cm3": 1.6e+19, "conduction_bottom_at": "Γ", "distance_to_the_next_conduction_band_eV": 0.05, "hole_mass_mₑ": 1.4, "hole_masses_by_direction_mₑ": {"along c": 1.0, "along a": 1.0, "along b": 4.0}, "hole_density_of_states_mass_mₑ": 2.2, "effective_density_of_valence_states_at_300_K_per_cm3": 8e+19, "valence_top_at": "zone-boundary point k = (0, 1, 0)", "distance_to_the_next_valence_band_eV": 0.0}, "structure": {"cell": {"a": 7.324, "b": 16.633, "c": 7.291}, "sites": [["Cs", "8j", 0.2448, 0.1715, 0], ["Na", "4a", 0, 0, 0.25], ["Li", "4b", 0.5, 0, 0.25], ["Te", "8j", 0.2312, 0.4065, 0]], "relaxed_in": "r²SCAN+rVV10", "starting_structure": "a calculated one from the Alexandria database"}, "ground_state": {"method": "r²SCAN+rVV10", "program": "our DFT code", "energy_above_hull_meV_per_atom": 6, "magnetic_order": "none"}, "repeats": [{"of": "a calculation of effective masses", "report": ["Carrier masses, on the structure that our DFT code relaxed, by BoltzTraP2 on VASP's bands in r²SCAN+rVV10 without spin–orbit coupling, whose gap is 2.67 eV. They are averaged over the carriers in all of a band edge's valleys at 300 K, with one relaxation time. Below, k is in the reciprocal axes of the conventional cell.", "Electrons, whose edge lies at Γ: 0.45 mₑ along a, 0.45 along c and 1.81 along b, with a harmonic mean of 0.60. Their density-of-states mass, with all bands and valleys, is 0.76 mₑ. At the edge's own wavevector, the next band lies 0.05 eV higher. Among the states within 0.1 eV of the edge, that vertical distance is no smaller.", "Holes, whose edge lies at the zone-boundary point k = (0, 1, 0): 1.01 mₑ along c, 1.04 along a and 4.03 along b, with a harmonic mean of 1.37. Their density-of-states mass, with all bands and valleys, is 2.17 mₑ. At the edge's own wavevector, the next band lies 0.01 eV lower. Among the states within 0.1 eV of the edge, that vertical distance falls to zero.", "Each run chooses its own uniform k-mesh, which here has 128 points, so part of any difference from another run may be the mesh's."], "run_times": {"this_calculation": ["BoltzTraP2, band interpolation and Boltzmann transport (12 atoms, 6 bands, 542 irreducible k-points): 17 s on 4 vCPUs (AMD EPYC)."]}}], "run_times": {"this_property": ["Our DFT code, r²SCAN+rVV10 single point with band energies, 6 runs (12 atoms, 24 k-points): from 12 s (bands at 30 k-points) to 35 s (bands at 257 k-points) on 16 vCPUs (Intel Xeon), summing to 2.4 min.", "BoltzTraP2, band interpolation and Boltzmann transport (12 atoms, 6 bands, 546 irreducible k-points): 9 s on 4 vCPUs (AMD EPYC).", "Together these used 39 vCPU-minutes."]}}